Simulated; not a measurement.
{"material": "amorphous SiO₂/largely crystalline HfO₂ with an oxide layer of 75% Dy and 25% Na", "family": "dipole layers between amorphous silica and largely crystalline hafnia", "design": {"dopant": "Na", "codopant": "Dy", "share": 75}, "added_cations_1e14_per_cm2": {"Dy": 5.44, "Na": 1.81}, "method": "Learned potentials made this structure. NEP89 quenched the two films, and PET-MAD relaxed them, and then, with every mass set to 25 u, melted the middle of the stack at 5000 K, held it at 3200 K for 4.5 ps, cooled it to 1400 K in 9 ps and then to 100 K, and relaxed it. r²SCAN in our DFT code at 500 eV (PAW, Γ point, dipole correction) then relaxed it for up to 12 steps, towards 0.12 eV/Å. Atoms tagged 0 stayed where the potentials put them, and those tagged 2 moved as one body. The undoped stacks' and crystalline oxides' values were calculated beforehand in our DFT code, with the same PAW files. A threshold shift is the vacuum step of a blank, which is the same stack with a layer of HfO₂, less this stack's. The learned potential is poor for open 4f shells, so it melted Y in place of Dy, and only the DFT relaxation tells the two apart. There Dy is trivalent, with its 4f electrons held in the core, so their levels are left out of the gap.", "check_against_measurements": "This method missed its check: for six elements, differences between mean shifts were 0.32 V off, where 0.25 was allowed and predicting no change gives 0.44. That supports a large change's direction, and not its size. The other quantities are unchecked. Measured with Dy alone, in other stacks: about −0.25 V from a 1 nm cap, of which an unknown share reached the interface (Van Elshocht et al., Journal of Vacuum Science and Technology B 27, 209, 2009). No measured shift was compared for Na.", "limits": "There is no silicon channel, gate metal or fixed charge, and the layer was put at the interface by hand. The potentials have no explicit long-range electrostatics. PET-MAD's energies favour large dipoles more than r²SCAN's do, so it probably exaggerates differences between layers. The slab's free faces can set its gap. The melt's height is fixed by an assumed volume for each oxide, which the added thickness mostly repeats.", "note": "This is one small glass. Its step scatters from glass to glass by 0.6 to 1.2 V, depending on the layer, so only the mean of many is a prediction. A state's shares are as our DFT code divides it among the atoms, and another division would give other shares.", "caution": "Some of these results are doubtful; see the notes after them.", "zero_of_the_shifts": "The blank only adds HfO₂ to HfO₂, which should shift nothing, yet its vacuum step lies 0.26 ± 0.05 V from that of the stack with no layer, for an unknown cause. So the zero of these shifts is unsure by about that much, and those from the blank were mostly more negative than the measured ones.", "threshold_shift_of_all_cells_V": {"mean": -0.84, "standard_error": 0.089, "cells": 127, "mean_from_the_stack_with_no_layer": -0.579}, "r2SCAN": {"vacuum_step_hafnia_less_silica_eV": -0.895, "slab_gap_eV": 4.289, "highest_filled_state_shares": {"Si": 0.03, "O": 0.96, "Hf": 0.0, "Dy": 0.01, "Na": 0.0}, "lowest_empty_state_shares": {"Si": 0.0, "O": 0.4, "Hf": 0.6, "Dy": 0.0, "Na": 0.0}, "threshold_shift_V": -0.345, "largest_force_left_eV_per_angstrom": 0.097, "dopants": {"Dy": {"effective_coordination_number": 4.8, "oxygen_bond_angstrom": 2.218, "share_of_its_oxygens_on_Si": 0.48, "share_of_its_oxygens_on_Hf": 0.57}, "Na": {"effective_coordination_number": 3.91, "oxygen_bond_angstrom": 2.38, "share_of_its_oxygens_on_Si": 0.75, "share_of_its_oxygens_on_Hf": 0.5}}, "Si_O_Si_bridges": 42, "oxygens_on_one_Si": 12, "O_O_bonds": 0}, "structure_from_the_learned_potentials": {"cell_angstrom": [10.5, 10.5, 29.0], "elements": "Si Si O O O O Si Si O Si Si Si O O Si O O O O O Si Si Si O Si Si O O Si Si O Si O O O O O Si Si O O O O O O O O O O O Si O Si O O O Si O O O Si O O O O O O O O Si Si O O O O O Hf Hf Hf O O O Hf O O O O O Hf O Hf O Hf O O O O Hf O O Hf O Hf Hf Hf O O Hf Hf O Hf O O O O O Hf O O O O O Hf Hf Hf O Hf O Hf O O O O O O Hf O O O O O Hf O Hf Dy Na O O O O Dy Dy O Dy O O O O O Dy Dy Na", "tags": "111011101000100000101010100111110001000011100110010010100101111001100101112111111212122221212121122212221112112222121112212121122211112222221121111111111111111111", "positions_angstrom": [[7.084, 0.429, 15.915], [8.249, 0.969, 9.335], [1.953, 5.78, 9.807], [2.651, 1.291, 7.354], [7.267, 0.422, 14.31], [6.156, 9.105, 12.541], [6.907, 0.069, 12.767], [8.625, 1.405, 6.244], [5.506, 6.645, 11.7], [2.862, 2.906, 7.284], [1.826, 6.92, 8.637], [10.411, 3.842, 6.195], [4.689, 4.747, 13.466], [6.499, 3.457, 7.518], [7.624, 4.631, 7.562], [4.256, 3.054, 6.363], [7.015, 5.874, 6.738], [8.949, 10.359, 5.822], [8.986, 5.033, 13.942], [7.37, 8.236, 5.696], [9.875, 10.475, 11.521], [3.783, 0.12, 7.392], [2.69, 4.31, 10.107], [3.461, 9.398, 6.36], [6.714, 7.703, 11.882], [7.291, 8.768, 8.902], [8.755, 1.414, 7.888], [0.451, 3.471, 13.257], [10.022, 4.745, 12.722], [7.848, 3.976, 10.487], [7.677, 7.052, 13.027], [5.216, 5.059, 11.966], [2.096, 7.242, 5.491], [6.136, 8.044, 8.012], [7.091, 1.838, 5.758], [2.421, 1.801, 13.067], [9.135, 4.276, 7.108], [0.604, 6.722, 5.978], [6.324, 7.329, 6.549], [3.176, 3.6, 8.743], [3.634, 10.156, 14.191], [0.227, 9.217, 11.964], [7.886, 2.372, 10.116], [7.843, 4.937, 9.126], [9.776, 2.42, 5.613], [7.366, 8.041, 10.393], [1.591, 8.352, 9.436], [1.421, 3.504, 6.778], [3.222, 7.095, 7.814], [9.189, 4.365, 11.371], [3.409, 7.758, 6.336], [8.639, 8.682, 7.943], [8.339, 6.489, 14.442], [4.869, 7.239, 5.827], [5.955, 9.884, 16.406], [10.0, 7.893, 5.714], [8.78, 8.806, 6.295], [2.195, 0.462, 10.616], [7.026, 10.352, 9.15], [6.562, 4.27, 11.444], [1.202, 2.404, 12.192], [5.882, 1.13, 12.187], [1.689, 3.358, 10.957], [5.224, 0.85, 7.167], [3.758, 9.966, 8.852], [10.457, 1.434, 11.958], [3.975, 4.656, 10.986], [0.204, 5.249, 5.358], [0.657, 6.54, 7.596], [2.641, 9.589, 9.953], [5.748, 2.313, 6.646], [9.518, 0.165, 9.946], [2.374, 2.511, 15.975], [3.645, 2.57, 19.69], [7.833, 2.535, 23.637], [8.934, 9.744, 19.28], [7.123, 6.028, 17.771], [4.685, 4.355, 19.489], [4.695, 7.74, 19.503], [3.369, 4.343, 17.909], [0.86, 9.524, 20.015], [2.583, 6.04, 23.63], [10.049, 7.936, 19.468], [10.274, 2.538, 23.58], [2.9, 7.214, 13.658], [7.835, 6.034, 23.632], [2.576, 9.539, 23.634], [10.228, 7.791, 21.623], [8.979, 7.787, 23.209], [5.927, 7.683, 17.832], [6.392, 9.535, 22.109], [0.93, 2.558, 19.957], [8.98, 0.784, 23.212], [8.471, 4.631, 18.415], [7.505, 4.282, 21.82], [6.154, 2.763, 19.966], [8.432, 7.485, 18.334], [3.726, 0.786, 23.21], [4.978, 0.785, 21.625], [7.508, 0.783, 21.823], [2.292, 2.569, 18.01], [4.979, 7.784, 21.623], [3.726, 7.788, 23.206], [3.729, 4.287, 23.211], [10.19, 0.796, 19.521], [6.231, 9.283, 19.968], [0.864, 4.272, 17.902], [1.143, 6.04, 22.103], [7.182, 9.315, 18.177], [0.531, 6.063, 19.845], [6.393, 6.034, 22.108], [7.506, 7.786, 21.821], [4.978, 4.286, 21.626], [10.23, 0.786, 21.624], [3.766, 9.566, 19.796], [10.275, 6.039, 23.577], [2.184, 6.025, 17.992], [3.389, 7.768, 17.831], [3.546, 0.885, 17.871], [2.256, 7.791, 21.815], [2.258, 0.79, 21.818], [0.663, 7.887, 17.841], [6.392, 2.532, 22.11], [7.261, 2.722, 18.247], [1.14, 9.54, 22.104], [8.959, 2.342, 19.248], [4.769, 0.835, 19.502], [10.27, 9.54, 23.579], [1.143, 2.539, 22.106], [2.581, 2.539, 23.635], [7.157, 2.046, 16.268], [9.456, 7.522, 14.909], [5.975, 4.278, 17.76], [6.116, 6.008, 19.849], [5.017, 9.535, 23.577], [8.98, 4.284, 23.207], [5.023, 2.535, 23.583], [5.025, 6.039, 23.583], [7.828, 9.536, 23.642], [2.257, 4.288, 21.82], [2.534, 6.134, 16.02], [10.158, 4.168, 19.439], [10.229, 4.285, 21.621], [2.134, 0.814, 14.998], [1.655, 7.668, 11.962], [6.004, 3.956, 15.229], [3.394, 8.815, 11.178], [2.014, 9.483, 16.043], [0.252, 0.443, 14.744], [3.466, 6.064, 19.715], [3.671, 8.252, 15.445], [10.261, 9.182, 15.923], [7.334, 6.07, 15.69], [2.248, 9.612, 18.255], [8.413, 10.22, 16.634], [0.699, 5.833, 12.62], [6.535, 0.812, 18.48], [0.824, 0.886, 17.906], [8.386, 10.451, 12.169], [3.907, 0.279, 12.181], [2.536, 5.162, 14.172], [9.229, 1.941, 14.21]]}, "structure_after_r2SCAN": {"cell_angstrom": [10.5, 10.5, 29.0], "elements": "Si Si O O O O Si Si O Si Si Si O O Si O O O O O Si Si Si O Si Si O O Si Si O Si O O O O O Si Si O O O O O O O O O O O Si O Si O O O Si O O O Si O O O O O O O O Si Si O O O O O Hf Hf Hf O O O Hf O O O O O Hf O Hf O Hf O O O O Hf O O Hf O Hf Hf Hf O O Hf Hf O Hf O O O O O Hf O O O O O Hf Hf Hf O Hf O Hf O O O O O O Hf O O O O O Hf O Hf Dy Na O O O O Dy Dy O Dy O O O O O Dy Dy Na", "tags": "111011101000100000101010100111110001000011100110010010100101111001100101112111111212122221212121122212221112112222121112212121122211112222221121111111111111111111", "positions_angstrom": [[7.012, 0.579, 15.707], [8.257, 0.959, 9.334], [1.936, 5.783, 9.8], [2.651, 1.291, 7.354], [7.217, 0.582, 14.11], [6.137, 9.068, 12.519], [6.878, 0.051, 12.609], [8.625, 1.405, 6.244], [5.449, 6.633, 11.616], [2.862, 2.906, 7.284], [1.826, 6.92, 8.637], [10.411, 3.842, 6.195], [4.658, 4.751, 13.436], [6.499, 3.457, 7.518], [7.624, 4.631, 7.562], [4.256, 3.054, 6.363], [7.015, 5.874, 6.738], [8.949, 10.359, 5.822], [8.97, 5.042, 13.929], [7.37, 8.236, 5.696], [9.875, 10.448, 11.472], [3.783, 0.12, 7.392], [2.64, 4.3, 10.093], [3.461, 9.398, 6.36], [6.668, 7.68, 11.822], [7.291, 8.768, 8.902], [8.755, 1.414, 7.888], [0.398, 3.463, 13.198], [9.987, 4.75, 12.693], [7.811, 3.964, 10.474], [7.651, 6.979, 12.902], [5.169, 5.056, 11.935], [2.096, 7.242, 5.491], [6.136, 8.044, 8.012], [7.091, 1.838, 5.758], [2.384, 1.845, 12.965], [9.135, 4.276, 7.108], [0.604, 6.722, 5.978], [6.324, 7.329, 6.549], [3.176, 3.6, 8.743], [3.591, 10.24, 14.105], [0.25, 9.222, 11.965], [7.882, 2.362, 10.106], [7.843, 4.937, 9.126], [9.776, 2.42, 5.613], [7.359, 8.021, 10.363], [1.569, 8.353, 9.41], [1.421, 3.504, 6.778], [3.222, 7.095, 7.814], [9.134, 4.364, 11.364], [3.409, 7.758, 6.336], [8.639, 8.682, 7.943], [8.294, 6.51, 14.342], [4.869, 7.239, 5.827], [5.881, 10.026, 16.173], [10.0, 7.893, 5.714], [8.78, 8.806, 6.295], [2.113, 0.483, 10.532], [7.026, 10.352, 9.15], [6.498, 4.246, 11.4], [1.129, 2.406, 12.121], [5.866, 1.064, 11.93], [1.586, 3.358, 10.873], [5.224, 0.85, 7.167], [3.758, 9.966, 8.852], [10.386, 1.435, 11.897], [3.897, 4.623, 11.009], [0.204, 5.249, 5.358], [0.657, 6.54, 7.596], [2.601, 9.605, 9.92], [5.748, 2.313, 6.646], [9.542, 0.139, 9.892], [2.262, 2.757, 15.721], [3.463, 2.701, 19.434], [7.645, 2.691, 23.395], [8.766, 9.901, 19.054], [6.946, 6.168, 17.593], [4.502, 4.5, 19.261], [4.524, 7.887, 19.269], [3.177, 4.512, 17.71], [0.69, 9.687, 19.777], [2.395, 6.196, 23.388], [9.865, 8.102, 19.242], [10.087, 2.694, 23.338], [2.921, 7.169, 13.548], [7.647, 6.19, 23.39], [2.388, 9.695, 23.392], [10.04, 7.947, 21.381], [8.791, 7.943, 22.968], [5.74, 7.825, 17.569], [6.204, 9.691, 21.867], [0.759, 2.702, 19.717], [8.792, 0.94, 22.97], [8.284, 4.77, 18.226], [7.318, 4.438, 21.578], [5.969, 2.903, 19.735], [8.242, 7.626, 18.15], [3.539, 0.942, 22.968], [4.791, 0.941, 21.383], [7.32, 0.939, 21.582], [2.123, 2.741, 17.769], [4.791, 7.94, 21.381], [3.539, 7.944, 22.965], [3.541, 4.443, 22.969], [10.035, 0.943, 19.269], [6.061, 9.43, 19.72], [0.67, 4.4, 17.672], [0.955, 6.196, 21.862], [7.026, 9.453, 17.941], [0.362, 6.212, 19.599], [6.205, 6.19, 21.866], [7.319, 7.942, 21.58], [4.791, 4.442, 21.385], [10.042, 0.942, 21.382], [3.604, 9.727, 19.554], [10.088, 6.195, 23.335], [1.973, 6.178, 17.828], [3.205, 7.895, 17.645], [3.373, 1.032, 17.57], [2.069, 7.947, 21.573], [2.07, 0.946, 21.576], [0.48, 8.058, 17.626], [6.204, 2.688, 21.868], [7.095, 2.875, 18.036], [0.952, 9.696, 21.862], [8.799, 2.48, 19.003], [4.596, 0.986, 19.246], [10.083, 9.696, 23.337], [0.956, 2.695, 21.864], [2.394, 2.695, 23.393], [7.086, 2.194, 16.065], [9.376, 7.584, 14.783], [5.793, 4.413, 17.536], [5.942, 6.161, 19.612], [4.83, 9.691, 23.335], [8.792, 4.44, 22.965], [4.836, 2.691, 23.341], [4.837, 6.195, 23.341], [7.64, 9.692, 23.4], [2.07, 4.444, 21.578], [2.306, 6.259, 15.872], [9.976, 4.304, 19.209], [10.042, 4.441, 21.379], [2.101, 0.921, 14.913], [1.649, 7.639, 11.912], [6.004, 4.038, 15.084], [3.351, 8.86, 11.159], [1.896, 9.541, 15.839], [0.235, 0.576, 14.573], [3.293, 6.212, 19.528], [3.578, 8.304, 15.302], [10.161, 9.304, 15.708], [7.228, 6.142, 15.535], [2.079, 9.755, 18.032], [8.326, 10.37, 16.436], [0.673, 5.822, 12.59], [6.363, 0.963, 18.247], [0.669, 1.037, 17.64], [8.365, 10.345, 12.059], [3.859, 0.332, 12.094], [2.475, 5.107, 14.14], [9.168, 2.051, 14.137]]}, "notes_on_the_results": {"known_limit": "Where our DFT code holds a lanthanide's 4f shell in the core, it uses pslibrary's PAW files with an added f projector. That projector was set by agreement with VASP, so a repeat in VASP isn't wholly independent. "}, "run_times": ["melt and quench of 2 cells with the learned potential PET-MAD, 64 runs (162 atoms): 2,286 to 7,151 s each on 4 vCPUs (AMD EPYC, Intel Xeon).", "r²SCAN relaxation in our DFT code, 127 runs (162 atoms): 120 to 1,140 s each on 16 vCPUs (AMD EPYC, Intel Xeon).", "HSE06 single point in our DFT code, 4 runs (162 atoms): 818 to 1,476 s each on 16 vCPUs (Intel Xeon)."]}